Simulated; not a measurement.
{"formula": "Ga2PoSe4", "space_group": "I4/m", "property": "spin–orbit splittings at the band edges", "method": {"name": "r²SCAN with spin–orbit coupling", "program": "dft", "known_error": "In our tests on 11 semiconductors with no atom heavier than tellurium, r²SCAN's split-off energies were typically 5% under the measured ones (in Carrier and Wei, arXiv:cond-mat/0403409), while its gaps are usually too narrow, and its spin splittings have had only one test against measurement (Sakano et al., arXiv:1205.3005)."}, "notes": ["The bands, and so the gap, were made self-consistent with spin–orbit coupling, with no atom moved.", "The crystal has an inversion, which with time reversal keeps every level twofold, so no band's spins are split.", "Coordinates of k are in the reciprocal axes of the conventional cell.", "The remaining notes are on the crystal's structure and ground state.", "Nearly all the compounds of Po from which the hull is built are copies of like elements' compounds, so a missing competing phase is likelier than usual."], "caution": "The crystal's structure or ground state is in some doubt; see the notes after the results.", "values": {"r²SCAN_gap_without_the_coupling_eV": 1.67, "r²SCAN_gap_with_the_coupling_eV": 1.71, "valence_top_at": "near k = (0, 0, 0.48)", "conduction_bottom_at": "zone-boundary point k = (1, 0, 0)", "valence_spin_splitting_meV": 0, "valence_spin_splitting_coefficient_α_eV_Å": 0, "conduction_spin_splitting_meV": 0, "conduction_spin_splitting_coefficient_α_eV_Å": 0}, "structure": {"cell": {"a": 7.609, "c": 6.396}, "sites": [["Ga", "4d", 0, 0.5, 0.25], ["Po", "2a", 0, 0, 0], ["Se", "8h", 0.1765, 0.3368, 0]], "relaxed_in": "r²SCAN+rVV10", "starting_structure": "a guess, made by putting other elements into another crystal's structure, with its cell estimated from like compounds, by learned potentials and a fit to DFT's volumes"}, "ground_state": {"method": "r²SCAN+rVV10", "program": "dft", "energy_above_hull_meV_per_atom": 0, "magnetic_order": "none"}, "notes_on_the_results": {"notes": ["Without the coupling, neither edge is a threefold level that lies clear of the other bands, so no split-off energy is given.", "The remaining notes are on the crystal's structure and ground state.", "Spin–orbit coupling narrows the gap in r²SCAN+rVV10 little, if at all. In our tests on such compounds of Pb, Bi or Po, that gap was typically 20 to 30% narrower than HSE06's, which may itself be too wide."]}, "run_times": {"this_property": ["r²SCAN single point, 2 runs (7 atoms): 3 s (45 k-points) and 23 s (6×6×6 k-mesh) on 4 vCPUs (Intel Xeon).", "r²SCAN single point with band energies, 3 runs (7 atoms, 45 k-points): from 10 s (bands at 27 k-points) to 17 s (bands at 56 k-points) on 4 vCPUs (Intel Xeon), summing to 37 s.", "r²SCAN+SOC single point with band energies (7 atoms, 45 k-points, with a search for the band edges over many further k-points): 3.5 min on 16 vCPUs (Intel Xeon).", "Together these used 60 vCPU-minutes."]}}